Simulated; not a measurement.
{"formula": "Ac2NpO6", "space_group": "Pnnm", "property": "relaxed structure and formation energy", "method": {"name": "r²SCAN", "program": "dft", "known_error": "On compounds of Pa to Cm in our tests, with or without rVV10, it missed over 50 measured formation enthalpies by 0.07 to 0.08 eV per atom and 147 volumes by 2.2% on average."}, "notes": ["A learned potential took the relaxation's first steps, and DFT finished it. No distortion of lower symmetry was looked for, except any that an order of spins or orbitals brings, so the crystal may be unstable against one.", "The values with spin–orbit coupling rest on a further run, with no atom moved and the spins started along c. All the others leave it out. With Pa to Cm we haven't tested the coupling's effect on the formation energy against measurement, and it can differ much between functionals and between programs.", "The hull is built from a list of measured and predicted phases of these elements, in the same method. Most of those were relaxed by a learned potential and then loosely by DFT, which in a few left the potential's cell as it was.", "In our tests the cohesive energies of Th to Cm missed by up to 1 eV per atom.", "A label such as O1 counts that element's sites, in the structure's order.", "The formation energy is relative to fcc Ac, α-Np and O₂ molecules.", "Our list of phases has no other structure of this formula, so none was compared.", "A partly filled 5f shell has several states in r²SCAN, and a calculation can end in one that is up to 0.1 eV per atom above the lowest, with another gap and another ranking of the magnetic orders.", "The moments on neptunium are the spins alone, without the orbital moment, which opposes the spin and is usually as large or larger. The real moments on neptunium, and their order, may be quite different, or they may vanish.", "Actinium and neptunium have no stable isotopes, so this crystal is radioactive.", "With spin–orbit coupling a gap in r²SCAN is usually too narrow, so it needn't be nearer the real one than the gap without.", "r²SCAN can choose the wrong magnetic order, or give one to a crystal that really has none."], "caution": "Some of these results are doubtful; see the notes after them.", "structure": {"cell": {"a": 6.097, "b": 6.189, "c": 9.588}, "sites": [["Ac", "4e", 0, 0, 0.2842], ["Np", "2c", 0, 0.5, 0], ["O", "4g", 0.2878, 0.341, 0], ["O", "8h", 0.1458, 0.6887, 0.1561]], "relaxed_in": "r²SCAN", "before_relaxation": {"source": "a calculated one from the Alexandria database", "space_group": "Pnnm", "cell": {"a": 6.13, "b": 6.169, "c": 9.682}, "sites": [["Ac", "4e", 0, 0, 0.2869], ["Np", "2c", 0, 0.5, 0], ["O", "4g", 0.2902, 0.3419, 0], ["O", "8h", 0.1452, 0.6904, 0.1559]]}}, "values": {"formation_energy_eV_per_atom": -3.458, "energy_above_hull_meV_per_atom": 0, "cohesive_energy_eV_per_atom": 6.62, "band_gap_eV": 2.12, "gap_is_direct": true, "least_direct_gap_eV": 2.12, "density_g_per_cm3": 7.22, "volume_Å3_per_atom": 20.1, "magnetic_order": "ferromagnetic", "kind_of_order_is_decided_in_this_method": false, "net_moment_μB_per_formula_unit": 1.0, "formation_energy_with_spin_orbit_eV_per_atom": -3.488, "band_gap_with_spin_orbit_eV": 1.85, "dimensions_of_bonding": 3, "is_polar": false, "nearest_neighbours_Å": {"Np–O": 2.01, "Ac–O": 2.45}, "neighbours": {"Ac": "6 O (2 at 2.45, 2 at 2.52 and 2 at 2.63 Å)", "Np": "6 O (2 at 2.01 and 4 at 2.10 Å) [NpO₆ octahedron, angles 84 to 96°]", "O1": "1 Np at 2.01 Å and 2 Ac at 2.63 Å", "O2": "1 Np at 2.10 Å and 2 Ac at 2.45 and 2.52 Å"}, "shortest_distances_of_other_pairs_Å": {"Ac–Np": 3.68}, "lowest_mixture_of_other_formulas": [{"formula": "Ac6NpO12", "space_group": "R-3", "share_of_atoms": 0.422, "formation_energy_eV_per_atom": -3.617, "structure_is_from": "Alexandria"}, {"formula": "AcNpO5", "space_group": "Immm", "share_of_atoms": 0.311, "formation_energy_eV_per_atom": -3.088, "structure_is_from": "Alexandria"}, {"formula": "AcNpO4", "space_group": "C2/c", "share_of_atoms": 0.267, "formation_energy_eV_per_atom": -3.589, "structure_is_from": "our own calculations"}], "energy_above_that_mixture_meV_per_atom": -13}, "notes_on_the_results": {"notes": ["The lowest orders that were compared lie within 1 meV per magnetic atom of each other, so in this method the crystal would order only below about 10 K, if at all, unless other pairs of spins couple more strongly.", "Through its 6 O, Ac shares edges with 1 Ac and 2 Np, and corners with 4 Ac (Ac–O–Ac 124°) and 2 Np. Through its 6 O, Np shares edges with 4 Ac, and corners with 4 Ac.", "The relaxed crystal is itself among the listed phases, one from Alexandria.", "The magnetic order is undecided, since the lowest states are too close to rank with confidence.", "The band gap is direct, at Γ. Both edges of the gap belong to the majority spin. r²SCAN puts the filled 5f levels of neptunium too high and the empty ones too low, so the real gap may be much wider than r²SCAN's, as it was by 1.5 to 2 eV in our tests of three dioxides."]}, "run_times": {"relaxation_and_ground_state": ["The learned potential PET-OMat, first guess at the structure, which DFT may not use (18 atoms): 14 s on 4 vCPUs (AMD EPYC).", "r²SCAN single point, 10 runs: from 24 s (18 atoms, 18 k-points, light settings) to 1.7 min (36 atoms, 8 k-points, spin-polarised, light settings) on 4 vCPUs (Intel Xeon), summing to 11 min.", "r²SCAN single point, 9 runs (spin-polarised): from 26 s (18 atoms, 36 k-points) to 2.6 min (36 atoms, 48 k-points) on 16 vCPUs, summing to 10 min.", "r²SCAN relaxation (18 atoms, 36 k-points, spin-polarised, 9 steps): 2.6 min on 16 vCPUs (Intel Xeon).", "r²SCAN single point with band energies, 3 runs (18 atoms, spin-polarised): from 11 s (18 k-points, bands at 15 k-points) to 82 s (96 k-points, bands at 66 k-points) on 16 vCPUs, summing to 2.5 min.", "r²SCAN+SOC single point with band energies, 2 runs (18 atoms, 18 k-points): 78 s (bands at 15 k-points) and 16 min (with a search for the band edges over many further k-points) on 16 vCPUs.", "Together these used 9.5 vCPU-hours."]}}